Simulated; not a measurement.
{"formula": "Ir3Te4Se2", "space_group": "C2/m", "property": "electric field gradients and quadrupole couplings", "method": {"name": "r²SCAN", "program": "dft", "known_error": "These runs use's own PAW data, which differ from the ground state's."}, "notes": ["The gradients are for atoms at rest. Vzz is the tensor's principal value of largest size. A coupling is the size of eQVzz/h, for the isotope's tabulated quadrupole moment Q (Stone, IAEA, INDC(NDS)-0833, 2021). A site's number counts its element's sites in the structure's order.", "Spin–orbit coupling is left out, which can move the gradients at and beside Ir and Te. In our tests it moved some heavy elements' by next to nothing, and Bi's in Bi₂Se₃ by over half."], "caution": "Some of these results are doubtful; see the notes after them.", "values": {"sites": {"Ir1": {"Vzz_1e21_V_per_m2": 4.97, "asymmetry": 0.59, "Vzz_axis": "at 53° to its shortest bond (to Se)", "isotope": "191Ir", "quadrupole_coupling_size_MHz": 98.0, "highest_NQR_line_MHz": 51.7}, "Ir2": {"Vzz_1e21_V_per_m2": -12.0, "asymmetry": 0.82, "Vzz_axis": "along b", "isotope": "191Ir", "quadrupole_coupling_size_MHz": 237, "highest_NQR_line_MHz": 131}, "Te1": {"Vzz_1e21_V_per_m2": 13.0, "asymmetry": 0.46}, "Te2": {"Vzz_1e21_V_per_m2": 28.0, "asymmetry": 0.06}, "Se": {"Vzz_1e21_V_per_m2": 5.08, "asymmetry": 0.71}}}, "structure": {"cell": {"a": 19.54, "b": 3.937, "c": 5.328, "beta": 92.77}, "sites": [["Ir", "2a", 0, 0, 0], ["Ir", "4i", 0.3446, 0, 0.5073], ["Te", "4i", 0.1174, 0, 0.7763], ["Te", "4i", 0.217, 0, 0.2539], ["Se", "4i", 0.4583, 0, 0.7344]], "relaxed_in": "r²SCAN", "starting_structure": "a calculated one from the Open Quantum Materials Database"}, "ground_state": {"method": "r²SCAN", "program": "dft", "energy_above_hull_meV_per_atom": 69, "magnetic_order": "none"}, "notes_on_the_results": {"notes": ["By Löwdin's projections in the DFT code, Ir1's d orbitals hold 7.99 electrons, and dxy + dx²−y² − (dxz + dyz)/2 − dz² is −0.06, with z along the axis of Vzz; Ir2's d orbitals hold 8.10 electrons, and dxy + dx²−y² − (dxz + dyz)/2 − dz² is −0.03, with z along the axis of Vzz. These counts move charge from anions to cations, so they compare only between sites with like neighbours, and to about 0.03 electron. A positive imbalance makes Vzz more positive, but uneven p orbitals, which aren't counted, often outweigh it.", "The gradient at Ir1 and Ir2 is less sure than the known error says.", "At Te1, Te2 and Se, a coarser mesh of k-points may change the gradient by up to a quarter, or by 0.04 × 10²¹ V/m² where it is small.", "Where the asymmetry is near 1, Vzz's sign and axis say little.", "The remaining notes are on the crystal's structure and ground state.", "The crystal lies 69 meV per atom above another structure of this formula, one from OQMD in space group C2/m too but with its atoms arranged differently."]}, "run_times": {"this_property": ["r²SCAN single point with electric field gradients (9 atoms, 1,980 k-points): 1.9 min on 16 vCPUs (Intel Xeon).", "r²SCAN single point with electric field gradients on a coarser k-mesh as a check (9 atoms, 960 k-points): 2.0 min on 4 vCPUs (Intel Xeon).", "r²SCAN single point (9 atoms, 450 k-points): 30 s on 16 vCPUs (Intel Xeon).", "Together these used 46 vCPU-minutes."]}}